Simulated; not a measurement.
{"formula": "Y2RhGa", "space_group": "P2_1/m", "property": "electric field gradients and quadrupole couplings", "method": {"name": "r²SCAN", "program": "dft", "known_error": "In our tests on 74 crystals, 83 quadrupole couplings of various elements lay typically 10% from the measured ones, and within 25% four times in five, though small ones can be far off."}, "notes": ["The gradients are for atoms at rest. Vzz is the tensor's principal value of largest size. A coupling is the size of eQVzz/h, for the isotope's tabulated quadrupole moment Q (Stone, IAEA, INDC(NDS)-0833, 2021). A site's number counts its element's sites in the structure's order."], "caution": "Some of these results are doubtful; see the notes after them.", "values": {"sites": {"Y1": {"Vzz_1e21_V_per_m2": -2.16, "asymmetry": 0.34}, "Y2": {"Vzz_1e21_V_per_m2": -2.47, "asymmetry": 0.48}, "Rh": {"Vzz_1e21_V_per_m2": 9.31, "asymmetry": 0.61}, "Ga": {"Vzz_1e21_V_per_m2": 6.62, "asymmetry": 0.15, "Vzz_axis": "at 81° to its shortest bond (to Rh)", "isotope": "69Ga", "quadrupole_coupling_size_MHz": 27.4, "highest_NQR_line_MHz": 13.7}}}, "structure": {"cell": {"a": 5.784, "b": 4.34, "c": 7.662, "beta": 110.59}, "sites": [["Y", "2e", 0.1823, 0.25, 0.4162], ["Y", "2e", 0.7246, 0.25, 0.9346], ["Rh", "2e", 0.1533, 0.25, 0.7867], ["Ga", "2e", 0.6281, 0.25, 0.2918]], "relaxed_in": "r²SCAN", "starting_structure": "a calculated one from the Alexandria database"}, "ground_state": {"method": "r²SCAN", "program": "dft", "energy_above_hull_meV_per_atom": 43, "magnetic_order": "none"}, "notes_on_the_results": {"notes": ["By Löwdin's projections, Ga's p orbital along the axis of Vzz holds 0.79 electrons, and the two across it 0.88 each on average. These counts move charge from anions to cations, so they compare only between sites with like neighbours, and to about 0.03 electron. In our tests an imbalance of under 0.2 electron followed the gradient poorly.", "At Y1, Y2 and Rh, a coarser mesh of k-points may change the gradient by up to a quarter, or by 0.04 × 10²¹ V/m² where it is small."]}, "run_times": {"this_property": ["r²SCAN single point with electric field gradients, 2 runs (8 atoms): 18 s (1,056 k-points) and 31 s (2,288 k-points) on 16 vCPUs (AMD EPYC).", "r²SCAN single point (8 atoms, 490 k-points): 13 s on 16 vCPUs (AMD EPYC).", "Together these used 17 vCPU-minutes."]}}